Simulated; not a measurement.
{"material": "amorphous SiO₂/largely crystalline HfO₂ with an oxide layer of 75% Sn and 25% Mo", "family": "dipole layers between amorphous silica and largely crystalline hafnia", "design": {"dopant": "Sn", "codopant": "Mo", "share": 25}, "added_cations_1e14_per_cm2": {"Mo": 1.81, "Sn": 5.44}, "method": "Learned potentials made this structure. NEP89 quenched the two films, and PET-MAD relaxed them, and then, with every mass set to 25 u, melted the middle of the stack at 5000 K, held it at 3200 K for 4.5 ps, cooled it to 1400 K in 9 ps and then to 100 K, and relaxed it. r²SCAN at 500 eV (PAW, Γ point, dipole correction) then relaxed it for up to 12 steps, towards 0.12 eV/Å. Atoms tagged 0 stayed where the potentials put them, and those tagged 2 moved as one body. The undoped stacks' and crystalline oxides' values were calculated beforehand in the DFT code, with the same PAW files. A threshold shift is the vacuum step of a blank, which is the same stack with a layer of HfO₂, less this stack's.", "check_against_measurements": "This method missed its check: for six elements, differences between mean shifts were 0.32 V off, where 0.25 was allowed and predicting no change gives 0.44. That supports a large change's direction, and not its size. The other quantities are unchecked. No measured shift was compared for Mo. No measured shift was compared for Sn.", "limits": "There is no silicon channel, gate metal or fixed charge, and the layer was put at the interface by hand. The potentials have no explicit long-range electrostatics. PET-MAD's energies favour large dipoles more than r²SCAN's do, so it probably exaggerates differences between layers. The slab's free faces can set its gap. The melt's height is fixed by an assumed volume for each oxide, which the added thickness mostly repeats.", "note": "This is one small glass. Its step scatters from glass to glass by 0.6 to 1.2 V, depending on the layer, so only the mean of many is a prediction. A state's shares are as the DFT code divides it among the atoms, and another division would give other shares.", "zero_of_the_shifts": "The blank only adds HfO₂ to HfO₂, which should shift nothing, yet its vacuum step lies 0.26 ± 0.05 V from that of the stack with no layer, for an unknown cause. So the zero of these shifts is unsure by about that much, and those from the blank were mostly more negative than the measured ones. This layer's mean shift is negative from the blank and positive from the stack with no layer, so the calculation doesn't show which way it moves a threshold.", "threshold_shift_of_all_cells_V": {"mean": -0.128, "standard_error": 0.074, "cells": 120, "mean_from_the_stack_with_no_layer": 0.146}, "r2SCAN": {"vacuum_step_hafnia_less_silica_eV": -1.338, "slab_gap_eV": 2.73, "highest_filled_state_shares": {"O": 0.95, "Si": 0.0, "Hf": 0.04, "Sn": 0.0, "Mo": 0.0}, "lowest_empty_state_shares": {"O": 0.41, "Si": 0.02, "Hf": 0.0, "Sn": 0.01, "Mo": 0.55}, "threshold_shift_V": -0.337, "largest_force_left_eV_per_angstrom": 0.067, "dopants": {"Mo": {"effective_coordination_number": 4.03, "oxygen_bond_angstrom": 1.817, "share_of_its_oxygens_on_Si": 0.3, "share_of_its_oxygens_on_Hf": 0.4}, "Sn": {"effective_coordination_number": 5.15, "oxygen_bond_angstrom": 2.037, "share_of_its_oxygens_on_Si": 0.25, "share_of_its_oxygens_on_Hf": 0.58}}, "Si_O_Si_bridges": 42, "oxygens_on_one_Si": 12, "O_O_bonds": 0}, "structure_from_the_learned_potentials": {"cell_angstrom": [10.5, 10.5, 30.0], "elements": "O O O Si O O O Si Si Si O O O O Si O O O O O O O O O O Si Si O O O Si Si O Si O O Si O O O Si Si Si O Si O O Si O O O O O O O O Si O Si O O Si Si O Si O Si Si O Si O O O Hf O O Hf O O Hf O O O Hf O O Hf Hf Hf O O Hf Hf O O O Hf Hf O O O O O O O Hf O Hf Hf Hf O O O O O O O Hf O O Hf O O Hf O Hf O O O Hf Hf O Hf O O O O O O O O Hf Hf O Sn Sn O O Mo O O O O Sn O O O O O O O O Mo Sn Sn O O Sn O O", "tags": "10011101101011011000001010011010111000100000101001110010001011000011011122122111111212222111221121222212211112121222111122112111111121211222212111111111111111111111111111", "positions_angstrom": [[8.48, 9.273, 12.216], [8.244, 7.063, 5.48], [1.873, 1.411, 7.3], [2.043, 3.682, 11.676], [1.824, 5.123, 12.417], [2.661, 6.222, 10.359], [1.326, 9.439, 7.569], [7.483, 6.266, 11.315], [10.124, 2.785, 9.935], [7.905, 9.722, 8.776], [7.212, 2.081, 12.083], [9.821, 8.393, 6.758], [6.534, 7.579, 11.498], [2.039, 2.518, 12.792], [4.308, 3.884, 6.689], [2.015, 10.418, 12.393], [5.828, 3.257, 10.209], [9.495, 9.501, 9.105], [7.973, 9.884, 5.565], [5.726, 4.216, 5.965], [7.394, 2.097, 5.833], [3.8, 10.243, 7.794], [9.135, 3.604, 13.014], [7.485, 3.846, 7.882], [7.612, 6.029, 9.717], [7.238, 3.66, 6.269], [0.405, 1.994, 7.049], [1.049, 3.313, 10.46], [4.294, 5.782, 12.753], [1.698, 5.361, 8.036], [4.8, 5.513, 14.312], [2.68, 9.256, 8.416], [3.467, 3.791, 10.897], [1.87, 9.008, 11.623], [9.858, 9.021, 17.686], [7.784, 0.582, 7.895], [1.443, 4.853, 6.505], [3.001, 4.612, 5.994], [2.729, 7.281, 16.673], [8.394, 4.509, 5.49], [8.338, 4.94, 8.74], [3.43, 1.327, 7.689], [1.965, 6.646, 8.975], [0.536, 7.417, 9.032], [7.019, 9.137, 11.62], [4.382, 4.26, 8.293], [9.188, 4.094, 9.818], [0.031, 8.687, 8.161], [7.431, 8.528, 7.737], [2.25, 9.401, 10.05], [4.997, 6.949, 15.023], [8.886, 4.363, 15.854], [0.649, 3.451, 6.412], [0.347, 5.81, 5.702], [9.575, 1.778, 11.095], [4.195, 2.248, 6.602], [9.213, 5.822, 6.017], [9.158, 5.789, 7.644], [6.258, 3.393, 11.738], [9.852, 1.128, 6.169], [6.308, 4.877, 14.429], [2.168, 1.067, 13.472], [8.248, 0.815, 6.341], [3.086, 7.684, 8.356], [8.273, 8.459, 6.322], [10.147, 2.132, 8.444], [2.94, 6.274, 11.977], [4.323, 3.337, 9.618], [3.798, 1.894, 9.161], [8.835, 2.116, 12.509], [2.88, 7.876, 12.258], [6.997, 9.779, 10.115], [9.384, 1.134, 22.244], [5.461, 9.97, 22.945], [3.176, 3.407, 19.462], [4.187, 2.828, 24.142], [5.66, 6.291, 22.632], [1.672, 5.048, 18.098], [10.4, 5.942, 20.511], [5.005, 4.46, 19.778], [8.33, 6.68, 19.254], [9.615, 1.183, 16.786], [3.355, 2.087, 16.707], [3.08, 7.854, 23.888], [2.288, 6.312, 20.903], [1.292, 4.504, 22.449], [5.554, 2.758, 22.602], [8.014, 1.091, 23.78], [0.623, 6.5, 22.432], [2.689, 9.883, 20.503], [5.532, 2.567, 20.529], [6.375, 0.844, 19.883], [2.84, 4.507, 23.751], [3.641, 9.808, 24.337], [9.152, 3.961, 21.911], [7.394, 7.055, 21.585], [0.222, 2.702, 22.709], [2.642, 1.275, 19.89], [6.26, 8.239, 23.434], [7.109, 6.078, 24.129], [4.046, 4.411, 22.106], [6.575, 4.476, 22.225], [1.223, 2.562, 20.829], [8.974, 9.612, 23.742], [1.386, 8.449, 22.979], [4.83, 7.633, 16.831], [9.953, 3.951, 18.962], [8.226, 5.005, 14.101], [8.547, 4.802, 20.116], [8.235, 7.713, 23.303], [3.68, 4.629, 15.086], [9.383, 2.761, 24.262], [8.442, 9.277, 15.158], [1.709, 2.837, 24.314], [1.811, 6.262, 24.193], [1.364, 0.845, 22.774], [1.433, 7.957, 18.897], [6.641, 7.875, 19.733], [1.187, 0.865, 14.699], [5.244, 6.339, 20.507], [10.472, 9.941, 22.18], [4.114, 7.881, 22.23], [5.896, 9.532, 20.82], [5.03, 0.79, 16.861], [6.398, 0.148, 24.52], [9.392, 0.412, 18.79], [6.893, 4.358, 19.239], [8.839, 6.841, 14.8], [4.447, 0.856, 18.857], [3.237, 8.006, 20.256], [1.474, 4.483, 20.083], [10.475, 9.934, 20.207], [8.146, 4.404, 23.627], [8.146, 9.274, 19.48], [6.677, 1.03, 22.215], [4.55, 5.155, 17.871], [1.084, 1.23, 18.551], [6.908, 2.843, 24.11], [9.539, 6.137, 23.639], [4.064, 1.032, 22.266], [4.265, 6.119, 24.151], [9.947, 7.89, 19.597], [2.94, 1.227, 23.913], [9.748, 8.021, 21.735], [1.288, 1.419, 16.565], [10.352, 4.648, 17.124], [6.84, 0.642, 17.746], [4.657, 9.502, 16.339], [1.276, 8.268, 16.893], [4.459, 0.903, 11.534], [0.428, 8.388, 12.02], [0.524, 8.252, 15.253], [5.169, 2.983, 12.892], [8.596, 7.815, 16.567], [4.652, 8.1, 18.852], [6.278, 1.204, 15.096], [6.896, 4.852, 11.932], [1.184, 3.421, 16.229], [6.11, 9.959, 12.732], [8.712, 6.429, 12.382], [1.927, 9.896, 16.894], [6.813, 7.693, 17.42], [5.221, 1.081, 13.007], [9.556, 8.185, 13.431], [8.178, 0.724, 15.456], [9.03, 1.085, 13.71], [8.238, 1.581, 19.773], [3.113, 4.14, 16.923], [3.746, 0.892, 14.076], [10.172, 6.671, 17.291]]}, "structure_after_r2SCAN": {"cell_angstrom": [10.5, 10.5, 30.0], "elements": "O O O Si O O O Si Si Si O O O O Si O O O O O O O O O O Si Si O O O Si Si O Si O O Si O O O Si Si Si O Si O O Si O O O O O O O O Si O Si O O Si Si O Si O Si Si O Si O O O Hf O O Hf O O Hf O O O Hf O O Hf Hf Hf O O Hf Hf O O O Hf Hf O O O O O O O Hf O Hf Hf Hf O O O O O O O Hf O O Hf O O Hf O Hf O O O Hf Hf O Hf O O O O O O O O Hf Hf O Sn Sn O O Mo O O O O Sn O O O O O O O O Mo Sn Sn O O Sn O O", "tags": "10011101101011011000001010011010111000100000101001110010001011000011011122122111111212222111221121222212211112121222111122112111111121211222212111111111111111111111111111", "positions_angstrom": [[8.551, 9.359, 12.131], [8.244, 7.063, 5.48], [1.873, 1.411, 7.3], [2.087, 3.751, 11.6], [1.902, 5.161, 12.41], [2.672, 6.239, 10.343], [1.326, 9.439, 7.569], [7.554, 6.318, 11.26], [10.152, 2.812, 9.924], [7.905, 9.722, 8.776], [7.282, 2.144, 12.01], [9.821, 8.393, 6.758], [6.612, 7.616, 11.514], [2.121, 2.544, 12.646], [4.308, 3.884, 6.689], [2.081, 10.417, 12.322], [5.88, 3.279, 10.147], [9.495, 9.501, 9.105], [7.973, 9.884, 5.565], [5.726, 4.216, 5.965], [7.394, 2.097, 5.833], [3.8, 10.243, 7.794], [9.215, 3.658, 12.959], [7.485, 3.846, 7.882], [7.62, 6.07, 9.666], [7.238, 3.66, 6.269], [0.405, 1.994, 7.049], [1.064, 3.423, 10.395], [4.41, 5.818, 12.617], [1.698, 5.361, 8.036], [4.936, 5.592, 14.172], [2.68, 9.256, 8.416], [3.511, 3.853, 10.84], [1.928, 9.012, 11.573], [10.018, 9.241, 17.392], [7.784, 0.582, 7.895], [1.443, 4.853, 6.505], [3.001, 4.612, 5.994], [2.785, 7.494, 16.271], [8.394, 4.509, 5.49], [8.338, 4.94, 8.74], [3.43, 1.327, 7.689], [1.965, 6.646, 8.975], [0.536, 7.417, 9.032], [7.065, 9.183, 11.606], [4.382, 4.26, 8.293], [9.166, 4.09, 9.826], [0.031, 8.687, 8.161], [7.431, 8.528, 7.737], [2.298, 9.425, 10.024], [5.202, 7.054, 14.801], [8.958, 4.523, 15.745], [0.649, 3.451, 6.412], [0.347, 5.81, 5.702], [9.67, 1.796, 11.097], [4.195, 2.248, 6.602], [9.213, 5.822, 6.017], [9.158, 5.789, 7.644], [6.329, 3.444, 11.669], [9.852, 1.128, 6.169], [6.391, 4.873, 14.345], [2.239, 1.112, 13.336], [8.248, 0.815, 6.341], [3.086, 7.684, 8.356], [8.273, 8.459, 6.322], [10.147, 2.132, 8.444], [3.008, 6.304, 11.941], [4.361, 3.328, 9.6], [3.798, 1.894, 9.161], [8.891, 2.164, 12.484], [2.942, 7.9, 12.235], [6.995, 9.803, 10.1], [9.648, 1.442, 21.882], [5.725, 10.279, 22.582], [3.397, 3.737, 18.944], [4.451, 3.136, 23.78], [5.924, 6.6, 22.27], [1.819, 5.366, 17.791], [10.602, 6.279, 20.177], [5.243, 4.786, 19.429], [8.565, 7.027, 18.776], [9.74, 1.424, 16.558], [3.413, 2.258, 16.456], [3.344, 8.162, 23.526], [2.512, 6.604, 20.574], [1.556, 4.812, 22.087], [5.818, 3.066, 22.24], [8.278, 1.4, 23.418], [0.887, 6.808, 22.07], [2.835, 10.24, 20.196], [5.72, 2.869, 20.152], [6.561, 1.138, 19.509], [3.104, 4.815, 23.389], [3.905, 10.117, 23.975], [9.417, 4.273, 21.552], [7.708, 7.286, 21.185], [0.486, 3.01, 22.346], [2.882, 1.586, 19.524], [6.524, 8.548, 23.071], [7.373, 6.387, 23.767], [4.311, 4.719, 21.744], [6.839, 4.785, 21.863], [1.548, 2.901, 20.485], [9.238, 9.92, 23.38], [1.65, 8.757, 22.617], [4.88, 7.691, 16.605], [10.124, 4.286, 18.741], [8.295, 5.097, 13.982], [8.695, 5.208, 19.835], [8.499, 8.021, 22.941], [3.77, 4.781, 14.945], [9.647, 3.069, 23.899], [8.43, 9.41, 15.093], [1.973, 3.145, 23.952], [2.075, 6.571, 23.831], [1.628, 1.153, 22.411], [1.624, 8.223, 18.581], [6.8, 8.193, 19.386], [1.175, 0.999, 14.494], [5.539, 6.618, 20.171], [10.736, 10.25, 21.818], [4.378, 8.189, 21.868], [6.103, 9.847, 20.476], [5.023, 0.913, 16.469], [6.662, 0.456, 24.157], [9.592, 0.683, 18.494], [7.11, 4.693, 18.862], [8.814, 6.974, 14.662], [4.671, 1.099, 18.51], [3.344, 8.36, 19.926], [1.647, 4.818, 19.746], [10.69, 10.2, 19.866], [8.41, 4.713, 23.265], [8.297, 9.61, 19.143], [6.942, 1.338, 21.853], [4.672, 5.594, 17.57], [1.26, 1.499, 18.279], [7.172, 3.152, 23.748], [9.803, 6.445, 23.277], [4.328, 1.34, 21.904], [4.529, 6.428, 23.789], [10.179, 8.201, 19.289], [3.204, 1.536, 23.55], [10.002, 8.338, 21.407], [1.347, 1.665, 16.292], [10.498, 4.886, 16.868], [6.973, 0.862, 17.263], [4.697, 9.595, 16.106], [1.357, 8.486, 16.509], [4.508, 0.912, 11.439], [0.484, 8.38, 11.886], [0.587, 8.494, 14.867], [5.209, 3.033, 12.774], [8.653, 7.948, 16.444], [4.762, 8.397, 18.598], [6.276, 1.338, 14.808], [6.977, 4.9, 11.874], [1.303, 3.658, 15.996], [6.158, 10.006, 12.694], [8.83, 6.469, 12.264], [2.006, 10.108, 16.566], [6.841, 7.908, 17.222], [5.276, 1.137, 12.913], [9.627, 8.271, 13.312], [8.138, 0.837, 15.433], [9.022, 1.148, 13.692], [8.387, 1.888, 19.357], [3.251, 4.318, 16.779], [3.785, 0.943, 13.993], [10.386, 6.907, 16.888]]}, "run_times": ["melt and quench of 2 cells with the learned potential PET-MAD, 64 runs (170 atoms): 3,435 to 5,877 s each on 4 vCPUs (AMD EPYC, Intel Xeon).", "r²SCAN relaxation, 128 runs (170 atoms): 149 to 1,060 s each on 16 vCPUs (AMD EPYC, Intel Xeon).", "HSE06 single point, 3 runs (170 atoms): 478 to 799 s each on 16 vCPUs (AMD EPYC, Intel Xeon)."]}